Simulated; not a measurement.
{"formula": "Pb4GeS5", "space_group": "I4", "property": "Bader charges", "method": {"name": "r²SCAN+rVV10, with Bader's analysis of the density", "program": "our DFT code", "known_error": "In our tests on over 100 crystals, our DFT code's and VASP's mean charges of an element differed by 0.01 e in the median, and by about 0.3 e at most, in perchlorates, where our DFT code's match a calculation with all the electrons."}, "notes": ["A Bader charge is not an oxidation state: in a salt it's usually smaller, and in an alloy it also counts how the atoms share the space.", "Our own script averages the atoms' charges, and gives any maximum of the density on a bond between two like atoms of a non-metal or metalloid to those atoms.", "The values leave out spin–orbit coupling.", "The remaining notes are on the crystal's structure and ground state.", "The ground state's two gaps alone don't show whether spin–orbit coupling has inverted the bands.", "Without spin–orbit coupling, the gap in r²SCAN+rVV10 of a compound of Pb, Bi or Po can be far wider than the real one, as it is in PbTe and Bi₂Te₃.", "With spin–orbit coupling a gap in r²SCAN+rVV10 is usually too narrow, unless the bands are inverted, so it needn't be nearer the real one than the gap without."], "values": {"mean_charges_e": {"Pb": 1.05, "Ge": 0.87, "S": -1.02}, "mean_basin_volumes_Å3": {"Pb": 24.2, "Ge": 19.2, "S": 27.3}}, "structure": {"cell": {"a": 9.239, "c": 5.916}, "sites": [["Pb", "8c", 0.1005, 0.3011, 0], ["Ge", "2a", 0, 0, 0.4778], ["S", "2a", 0, 0, 0.0756], ["S", "8c", 0.0968, 0.2881, 0.5088]], "relaxed_in": "r²SCAN+rVV10", "starting_structure": "a calculated one from the Alexandria database"}, "ground_state": {"method": "r²SCAN+rVV10", "program": "our DFT code", "energy_above_hull_meV_per_atom": 48, "magnetic_order": "none"}, "run_times": {"this_property": ["Our DFT code, r²SCAN+rVV10 single point with Bader charges (10 atoms, 160 k-points): 61 s on 4 vCPUs (Intel Xeon)."]}}